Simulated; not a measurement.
{"material": "Ni(001) on ZnF₂(110) (rutile structure)", "family": "metal films on oxides and halides", "design": {"metal": "Ni(001)", "substrate": "ZnF2(110)"}, "interface": "Ni(001) on ZnF₂(110) (rutile structure)", "metal_structure": "fcc", "model": "A clean film on a clean face, at 0 K. It is strained to a common cell with at least six of its atoms to a layer, and never to a smaller one or a multiple of that, even where the two lattices match, so it usually meets the face at many different sites. The work of adhesion is the work to part them, or twice the metal's surface energy if that is less. The contact angle follows from it by the Young–Dupré equation.", "method": "r²SCAN+rVV10 with PAW at 450 eV, in the DFT code. The learned potential PET-MAD searched for the face's reconstruction and the film's placing, and DFT relaxed the lowest that it found, with the ceramic's lower half held and the film's outer layers rigid. There is no dipole correction. Each material's crystal and surface energy, and an insulator's band edges, were calculated once beforehand, and aren't among this design's timed runs.", "check_against_measurements": {"summary": "The work of adhesion was compared with published wetting, mostly read at second hand (Harding 1970, Ogino 1973, Li 1992, Gladkikh 2015, and others). Nearly all is of liquid drops, whose works were divided by 0.78, the median ratio of the liquids' measured tensions to the calculated surface energies. On 46 pairs, changes were 0.73 J/m² off, against 0.84 for predicting none, but changes of substrate alone were no better than predicting none, and Fe, Co and Ni on silica came out about 1 J/m² too low. So the least change is supported only for a change of metal. A single contact angle, fitted to all pairs, does better, at 0.60. Pairs that reacted in the laboratory were left out, though some are allowed here, such as Ti on MgO. The angle was not scored, and the height and the barrier are unchecked. Three pairs that were found later, on Y₂O₃ and BaTiO₃, were missed by 0.4 to 0.6 J/m², and leave those figures nearly as they are. Only 16 of the listed crystals were compared, so the rest are unchecked, as are films of Sb, Bi and compounds.", "properties": {"work of adhesion": {"bar": "missed, with an error in a change of 0.73 J/m² where at most 0.45 was allowed, and 73% of signs right where 80% were needed", "least_change_taken_as_resolved": "0.8 J/m²"}}, "failed": {"a work of adhesion's change between two substrates": "an error in a change of 0.68 J/m², against a bar of 0.45 and 0.60 for predicting no change"}}, "known_limit": "The work to part is the strained film's, while the metal's surface energy is the unstrained one. The contact angle, the cap on the work of adhesion and any interface energy therefore mix the two, and may be biased where the strain changes the film's area by over 5%, as it does in this cell. The size of that bias wasn't calculated.", "warnings": ["The pair was screened for reactions by a potential with no spin, which can miss this metal's."], "work_of_adhesion_J_per_m2": 1.05, "work_to_part_J_per_m2": 1.05, "work_to_part_before_sides_relax_J_per_m2": 2.01, "work_to_part_by_PET_MAD_J_per_m2": 0.6, "given_back_as_sides_relax_J_per_m2": {"film": 0.06, "ceramic": 0.91}, "contact_angle_degrees": 130, "metal_surface_energy_J_per_m2": 2.91, "ceramic_surface_energy_mean_of_both_faces_J_per_m2": 0.74, "first_layer_above_highest_ceramic_atom_angstrom": 1.64, "first_layer_to_nearest_ceramic_atom": {"Ni–F": {"least_angstrom": 2.0, "mean_angstrom": 2.54, "film_atoms": 13, "film_atoms_near_the_least": 7, "near_means_within_angstrom": 0.35}, "Ni–Zn": {"least_angstrom": 2.42, "mean_angstrom": 2.99, "film_atoms": 13, "film_atoms_near_the_least": 4, "near_means_within_angstrom": 0.35}}, "in_the_top_angstrom_of_a_cell_of_the_bare_face": "1 F", "area_angstrom2": 82.6, "film_principal_strains": [0.0598, -0.002], "angle_as_laid_between_film_shortest_in_plane_bond_and_face_shortest_repeat_degrees": 12.0, "k_mesh": [3, 3, 1], "electron_barrier_with_HSE06_edges_eV": 1.79, "ceramic_HSE06_gap_on_its_mesh_eV": 6.19, "barrier_range_over_the_middle_atoms_eV": 2.11, "barrier_definition": "The bulk's HSE06 conduction edge, lined up on the electrostatic potential at the slab's middle atoms, less the slab's r²SCAN+rVV10 Fermi level. The range is the span of those atoms' line-ups. That span is between single sites of a thin, relaxed slab, and isn't the mean's error. In 173 test designs the innermost atoms alone moved the mean by at most about 0.25 eV.", "bulk_HSE06_and_r2SCAN_edges_seconds_on_16_CPUs": 20, "crystals": ["ZnF₂ is indexed in P42/mnm, with a = 4.683 Å, c = 3.118 Å, as DFT relaxed it. It started from the Crystallography Open Database's entry 2103615, which PET-MAD relaxed first."], "structure_relaxed_by_PET_MAD": {"cell_angstrom": [[-6.623, 6.237, 0.0], [-6.623, -6.237, 0.0], [0.0, 0.0, 26.887]], "elements": ["F", "F", "F", "F", "F", "F", "F", "F", "F", "F", "F", "F", "Zn", "Zn", "Zn", "Zn", "Zn", "Zn", "Zn", "Zn", "F", "F", "F", "F", "F", "F", "F", "F", "F", "F", "F", "F", "F", "F", "F", "F", "Zn", "Zn", "Zn", "Zn", "Zn", "Zn", "Zn", "Zn", "F", "F", "F", "F", "F", "F", "F", "F", "F", "F", "F", "F", "F", "F", "F", "F", "Zn", "Zn", "Zn", "Zn", "Zn", "Zn", "Zn", "Zn", "F", "F", "F", "F", "Ni", "Ni", "Ni", "Ni", "Ni", "Ni", "Ni", "Ni", "Ni", "Ni", "Ni", "Ni", "Ni", "Ni", "Ni", "Ni", "Ni", "Ni", "Ni", "Ni", "Ni", "Ni", "Ni", "Ni", "Ni", "Ni", "Ni", "Ni", "Ni", "Ni", "Ni", "Ni", "Ni", "Ni", "Ni", "Ni", "Ni", "Ni", "Ni", "Ni", "Ni", "Ni", "Ni", "Ni", "Ni", "Ni", "Ni", "Ni", "Ni", "Ni", "Ni", "Ni"], "positions_angstrom": [[-3.312, 3.115, 5.5], [-3.312, -0.003, 5.5], [-9.934, -0.003, 5.5], [-9.934, 3.115, 5.5], [-5.395, 4.676, 6.632], [-5.395, 1.558, 6.632], [-5.395, -4.679, 6.632], [-5.395, -1.56, 6.632], [-7.851, -1.56, 6.632], [-7.851, -4.679, 6.632], [-7.851, 1.558, 6.632], [-7.851, 4.676, 6.632], [-6.623, -3.12, 6.827], [-6.623, 6.236, 6.827], [-6.623, -0.001, 6.827], [-6.623, 3.117, 6.827], [-9.934, -1.562, 6.641], [-3.312, 1.556, 6.641], [-9.934, 1.556, 6.641], [-3.312, -1.562, 6.641], [-3.311, 3.117, 8.071], [-3.311, -0.001, 8.071], [-9.934, -0.001, 8.071], [-9.934, 3.117, 8.071], [-6.623, -3.119, 8.789], [-0.0, -0.0, 8.789], [-6.623, -0.0, 8.789], [-6.623, 3.118, 8.789], [-8.628, -1.559, 10.085], [-2.005, 1.559, 10.085], [-8.628, 1.559, 10.085], [-2.005, -1.559, 10.085], [-11.24, -1.559, 10.085], [-4.617, 1.559, 10.085], [-11.24, 1.559, 10.085], [-4.617, -1.559, 10.085], [-3.311, 3.118, 10.085], [-3.311, 0.0, 10.085], [-9.934, 0.0, 10.085], [-3.311, -3.118, 10.085], [-6.623, -1.559, 10.085], [-6.623, -4.678, 10.085], [-6.623, 1.559, 10.085], [-6.623, 4.678, 10.085], [-6.615, -3.135, 11.491], [-6.626, 6.235, 11.469], [-6.628, 0.001, 11.481], [-6.639, 3.135, 11.491], [-3.317, 3.117, 12.098], [-3.266, -0.003, 12.089], [-9.984, 0.006, 12.084], [-3.31, -3.114, 12.107], [-5.339, 4.678, 13.526], [-5.335, 1.574, 13.446], [-5.327, -4.692, 13.554], [-5.321, -1.557, 13.477], [-7.923, -1.574, 13.45], [-7.918, -4.68, 13.525], [-7.937, 1.563, 13.489], [-7.931, 4.696, 13.569], [-6.616, -3.111, 13.535], [-0.003, 0.001, 13.458], [-6.629, 0.0, 13.528], [-6.637, 3.114, 13.53], [-9.937, -1.57, 13.316], [-3.318, 1.57, 13.322], [-9.939, 1.557, 13.333], [-3.318, -1.547, 13.341], [-3.319, 3.114, 14.705], [-3.38, 0.059, 14.634], [-9.894, -0.051, 14.61], [-3.333, -3.114, 14.686], [-7.65, 4.772, 16.41], [-4.272, 0.45, 16.366], [-3.713, -1.95, 16.444], [-7.165, 2.385, 16.378], [-6.704, -0.017, 16.36], [-6.237, -2.416, 16.371], [-5.752, -4.802, 16.408], [-9.73, 1.914, 16.453], [-9.149, -0.475, 16.381], [-8.646, -2.906, 16.342], [-1.512, 0.918, 16.414], [-11.899, -0.948, 16.417], [-4.766, 2.884, 16.344], [-0.087, -0.012, 18.048], [-3.149, 1.907, 17.962], [-2.644, -0.491, 17.985], [-6.189, 3.809, 18.026], [-5.667, 1.417, 17.993], [-5.2, -0.983, 18.015], [-4.703, -3.384, 18.022], [-8.724, 3.357, 18.014], [-8.215, 0.958, 18.017], [-7.749, -1.446, 17.995], [-7.236, -3.835, 18.017], [-10.779, 0.462, 17.993], [-10.273, -1.935, 17.966], [-7.73, 4.784, 19.654], [-4.164, 0.466, 19.654], [-3.654, -1.933, 19.654], [-7.22, 2.385, 19.654], [-6.711, -0.014, 19.654], [-6.201, -2.413, 19.654], [-5.692, -4.811, 19.654], [-9.767, 1.905, 19.654], [-9.258, -0.494, 19.654], [-8.749, -2.892, 19.654], [-1.616, 0.946, 19.654], [-11.805, -0.973, 19.654], [-4.673, 2.865, 19.654], [-0.088, -0.014, 21.387], [-3.145, 1.905, 21.387], [-2.635, -0.494, 21.387], [-6.201, 3.824, 21.387], [-5.692, 1.426, 21.387], [-5.182, -0.973, 21.387], [-4.673, -3.372, 21.387], [-8.748, 3.344, 21.387], [-8.239, 0.946, 21.387], [-7.73, -1.453, 21.387], [-7.22, -3.852, 21.387], [-10.786, 0.466, 21.387], [-10.277, -1.933, 21.387]]}, "structure_relaxed_by_DFT": {"cell_angstrom": [[-6.623, 6.237, 0.0], [-6.623, -6.237, 0.0], [0.0, 0.0, 26.887]], "elements": ["F", "F", "F", "F", "F", "F", "F", "F", "F", "F", "F", "F", "Zn", "Zn", "Zn", "Zn", "Zn", "Zn", "Zn", "Zn", "F", "F", "F", "F", "F", "F", "F", "F", "F", "F", "F", "F", "F", "F", "F", "F", "Zn", "Zn", "Zn", "Zn", "Zn", "Zn", "Zn", "Zn", "F", "F", "F", "F", "F", "F", "F", "F", "F", "F", "F", "F", "F", "F", "F", "F", "Zn", "Zn", "Zn", "Zn", "Zn", "Zn", "Zn", "Zn", "F", "F", "F", "F", "Ni", "Ni", "Ni", "Ni", "Ni", "Ni", "Ni", "Ni", "Ni", "Ni", "Ni", "Ni", "Ni", "Ni", "Ni", "Ni", "Ni", "Ni", "Ni", "Ni", "Ni", "Ni", "Ni", "Ni", "Ni", "Ni", "Ni", "Ni", "Ni", "Ni", "Ni", "Ni", "Ni", "Ni", "Ni", "Ni", "Ni", "Ni", "Ni", "Ni", "Ni", "Ni", "Ni", "Ni", "Ni", "Ni", "Ni", "Ni", "Ni", "Ni", "Ni", "Ni"], "positions_angstrom": [[-3.312, 3.115, 5.5], [-3.312, -0.003, 5.5], [-9.934, -0.003, 5.5], [-9.934, 3.115, 5.5], [-5.395, 4.676, 6.632], [-5.395, 1.558, 6.632], [-5.395, -4.679, 6.632], [-5.395, -1.56, 6.632], [-7.851, -1.56, 6.632], [-7.851, -4.679, 6.632], [-7.851, 1.558, 6.632], [-7.851, 4.676, 6.632], [-6.623, -3.12, 6.827], [-6.623, 6.236, 6.827], [-6.623, -0.001, 6.827], [-6.623, 3.117, 6.827], [-9.934, -1.562, 6.641], [-3.312, 1.556, 6.641], [-9.934, 1.556, 6.641], [-3.312, -1.562, 6.641], [-3.311, 3.117, 8.071], [-3.311, -0.001, 8.071], [-9.934, -0.001, 8.071], [-9.934, 3.117, 8.071], [-6.623, -3.119, 8.789], [-0.0, -0.0, 8.789], [-6.623, -0.0, 8.789], [-6.623, 3.118, 8.789], [-8.628, -1.559, 10.085], [-2.005, 1.559, 10.085], [-8.628, 1.559, 10.085], [-2.005, -1.559, 10.085], [-11.24, -1.559, 10.085], [-4.617, 1.559, 10.085], [-11.24, 1.559, 10.085], [-4.617, -1.559, 10.085], [-3.311, 3.118, 10.085], [-3.311, 0.0, 10.085], [-9.934, 0.0, 10.085], [-3.311, -3.118, 10.085], [-6.623, -1.559, 10.085], [-6.623, -4.678, 10.085], [-6.623, 1.559, 10.085], [-6.623, 4.678, 10.085], [-6.613, -3.118, 11.363], [-6.623, 6.236, 11.424], [-6.628, 0.001, 11.42], [-6.62, 3.125, 11.343], [-3.33, 3.154, 12.094], [-3.307, -0.003, 12.097], [-9.964, -0.006, 12.08], [-3.319, -3.074, 12.098], [-5.337, 4.703, 13.577], [-5.337, 1.576, 13.496], [-5.322, -4.687, 13.527], [-5.308, -1.499, 13.537], [-7.933, -1.556, 13.478], [-7.929, -4.645, 13.451], [-7.933, 1.584, 13.499], [-7.94, 4.707, 13.575], [-6.661, -3.121, 14.137], [-0.017, 0.019, 13.398], [-6.645, 0.028, 13.4], [-6.612, 3.146, 14.289], [-9.945, -1.556, 13.346], [-3.339, 1.59, 13.283], [-9.929, 1.578, 13.266], [-3.318, -1.533, 13.369], [-3.397, 3.084, 14.735], [-3.187, 0.146, 14.711], [-9.908, 0.017, 14.643], [-3.356, -3.145, 14.705], [-7.726, 4.536, 16.388], [-4.368, 0.242, 16.349], [-3.808, -2.118, 16.419], [-7.261, 2.162, 16.439], [-6.791, -0.216, 16.443], [-6.286, -2.579, 16.464], [-5.858, -4.96, 16.361], [-9.807, 1.73, 16.363], [-9.245, -0.677, 16.396], [-8.674, -3.067, 16.296], [-1.635, 0.705, 16.3], [-11.974, -1.126, 16.372], [-4.855, 2.702, 16.291], [-0.179, -0.199, 18.027], [-3.223, 1.719, 17.946], [-2.703, -0.689, 17.985], [-6.23, 3.639, 18.034], [-5.719, 1.232, 18.035], [-5.247, -1.17, 18.059], [-4.776, -3.589, 18.033], [-8.816, 3.152, 18.02], [-8.313, 0.774, 18.045], [-7.844, -1.635, 18.051], [-7.353, -4.052, 18.027], [-10.884, 0.293, 17.977], [-10.352, -2.121, 17.968], [-7.809, 4.595, 19.716], [-4.243, 0.277, 19.716], [-3.733, -2.121, 19.716], [-7.299, 2.196, 19.716], [-6.79, -0.202, 19.716], [-6.28, -2.601, 19.716], [-5.771, -5.0, 19.716], [-9.846, 1.717, 19.716], [-9.337, -0.682, 19.716], [-8.828, -3.081, 19.716], [-1.696, 0.757, 19.716], [-11.884, -1.162, 19.716], [-4.752, 2.676, 19.716], [-0.167, -0.202, 21.449], [-3.224, 1.717, 21.449], [-2.714, -0.682, 21.449], [-6.28, 3.636, 21.449], [-5.771, 1.237, 21.449], [-5.262, -1.162, 21.449], [-4.752, -3.561, 21.449], [-8.828, 3.156, 21.449], [-8.318, 0.757, 21.449], [-7.809, -1.642, 21.449], [-7.299, -4.04, 21.449], [-10.865, 0.277, 21.449], [-10.356, -2.121, 21.449]]}, "run_times": ["search of a film's placings with PET-MAD (124 atoms): 122 s on 16 vCPUs (AMD EPYC).", "r²SCAN+rVV10 relaxation of a slab (124 atoms): 4,791 s on 60 vCPUs (Intel Xeon).", "r²SCAN+rVV10 relaxation of a slab, 4 runs (52 to 72 atoms): 27 to 3,168 s each on 16 vCPUs (AMD EPYC, Intel Xeon).", "r²SCAN+rVV10 levels of a slab (124 atoms): 254 s on 60 vCPUs (AMD EPYC)."]}